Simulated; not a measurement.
{"formula": "AlP", "space_group": "F-43m", "property": "a dopant's or impurity's charge states, levels and formation energy", "of": {"defect": "interstitial As"}, "series": ["Guests between the atoms in AlP (F-43m)", "As between the atoms in different crystals"], "results": {"r²SCAN": {"method": {"name": "r²SCAN supercell at one k-point, searched from several starting structures in PBEsol, with more supplied afterwards, corrected for its size, and set against HSE06's band edges, with the energies of the states that are stable or nearly so from a larger supercell of 128 atoms", "program": "VASP 6.6.1 for the supercells and the alignment of the band edges, and our DFT code for the host's permittivities, gap in HSE06 and competing phases, with our own scripts for the search, the relaxations and the size correction", "known_error": "As it's run here, against 10 measured levels of interstitials (all in Si or Ge), this method was 0.08 eV off on average, or 7% of the gap (18% at worst), where guessing mid-gap is 27% off. Any that it didn't find in the gap (2) count as at its edge. That passed our mark. The tests of the method as it's run here weren't blind: the calculation, and our rules for which values count, were refined after results on those cases had been seen, though nothing was fitted to them. Formation energies were checked only for 8 interstitial 3d metals in Si, and were 0.43 eV (16%) from measured ones on average, and mostly too low.", "formation_energies": "They are VASP's, all raised by 0.02 eV, which is our DFT code's difference from it on single points at a charge of +1, each with its own elements. That is because VASP's PAW files here are lighter."}, "values": {"host_band_gap_in_HSE06_eV": 2.28, "stable_charges": [3, 1, 0, -1], "transition_levels": [{"charges": "+3/+1", "above_valence_band_eV": 0.31, "below_conduction_band_eV": 1.97}, {"charges": "+1/0", "above_valence_band_eV": 1.29, "below_conduction_band_eV": 0.99}, {"charges": "0/-1", "above_valence_band_eV": 1.41, "below_conduction_band_eV": 0.88}], "formation_energy_with_fermi_level_at_valence_band_top_eV": {"+5": 2.69, "+4": 2.09, "+3": 1.93, "+2": 2.37, "+1": 2.56, "0": 3.85, "-1": 5.26}, "formation_energy_with_fermi_level_in_mid_gap_eV": 3.7, "growth_for_these_energies": {"favours_the_defect": "most", "chemical_potentials_from_elements_at_0_K_eV": {"As": 0.0}, "in_equilibrium_with": ["elemental As"]}, "unpaired_electrons": {"+3": 0, "+1": 0, "0": 1, "-1": 0}}, "bader_charges": {"method": "Bader's partition of r²SCAN's density in our DFT code, on VASP's structures and spins, in units of e. They are usually much smaller than formal charges.", "by_the_cell's_charge": {"+3": {"guest": 0.3, "nearest_neighbours": [{"element": "P", "count": 4, "mean_charge": -1.75, "in_the_perfect_crystal": -2.21}]}, "+1": {"guest": -1.53, "nearest_neighbours": [{"element": "Al", "count": 4, "mean_charge": 2.19, "in_the_perfect_crystal": 2.21}, {"element": "P", "count": 1, "mean_charge": -0.8, "in_the_perfect_crystal": -2.21}]}, "0": {"guest": -2.11, "nearest_neighbours": [{"element": "Al", "count": 4, "mean_charge": 2.2, "in_the_perfect_crystal": 2.21}]}, "−1": {"guest": -2.13, "nearest_neighbours": [{"element": "Al", "count": 4, "mean_charge": 2.21, "in_the_perfect_crystal": 2.21}]}}}, "second_code": {"method": "Our DFT code repeated the stable states in r²SCAN as single points on VASP's structures and spins, with its own PAW files and its own energies of the elements. It then searched each for a lower electronic state, with the spin free and the atoms held. The structures, the band edges, any change in a larger supercell and any hydrogen-like estimate are taken from the first calculation, so those aren't checked.", "levels_above_valence_band": {"(+3/+1)": {"VASP_eV": 0.31, "dft_eV": 0.32, "difference_as_percent_of_the_gap": 0.3}, "(+1/0)": {"VASP_eV": 1.29, "dft_eV": 1.31, "difference_as_percent_of_the_gap": 0.7}, "(0/−1)": {"VASP_eV": 1.41, "dft_eV": 1.39, "difference_as_percent_of_the_gap": -0.9}}, "formation_energy_from_the_elements_in_mid_gap": {"VASP_eV": 3.68, "dft_eV": 3.7, "difference_as_percent": 0.5}, "search_by_charge": {"+3": "It found no state more than 0.05 eV lower.", "+1": "It found no state more than 0.05 eV lower.", "0": "It found no state more than 0.05 eV lower.", "−1": "It found no state more than 0.05 eV lower."}}, "g0w0": {"method": "Our DFT code ran G₀W₀ from r²SCAN, without spin–orbit coupling, on the host's own cell, with a k-mesh of 4×4×4, and on the defect's closed shells, with the supercell's 54 sites and one k-point. A closed shell's quasiparticle gives the level with the atoms held, and our own code corrects that for the cell's size, taking its charge as a point. VASP's energy of the relaxation that follows is added where an electron leaves, and subtracted where one arrives. A level that takes several electrons at once is the mean of its steps. These levels weren't converged in the cell's size or checked against measurements, and a d or f level can depend strongly on the functional from which G₀W₀ starts.", "host's_gap_eV": 2.67, "levels": {"(+3/+1)": {"r²SCAN's_level_as_percent_of_HSE06's_gap": 14, "G₀W₀'s_level_above_its_valence_band_eV": 0.35, "as_percent_of_its_gap": 13, "steps": [{"from_charge": 3, "to_charge": 2, "G₀W₀'s_level_with_the_atoms_held_eV": 1.48, "r²SCAN's_relaxation_energy_eV": 0.81, "doubt": "Relaxed from its copy nearest the initial structure, the final state lies 0.14 eV higher in this supercell, so the relaxation energy is unsure by at least that difference.", "change_in_a_larger_supercell_eV": -0.16}, {"from_charge": 1, "to_charge": 2, "G₀W₀'s_level_with_the_atoms_held_eV": -0.05, "r²SCAN's_relaxation_energy_eV": 0.26, "change_in_a_larger_supercell_eV": -0.02}]}, "(+1/0)": {"r²SCAN's_level_as_percent_of_HSE06's_gap": 57, "G₀W₀'s_level_above_its_valence_band_eV": 1.48, "as_percent_of_its_gap": 56, "steps": [{"from_charge": 1, "to_charge": 0, "G₀W₀'s_level_with_the_atoms_held_eV": 2.34, "r²SCAN's_relaxation_energy_eV": 0.91, "doubt": "Relaxed from its copy nearest the initial structure, the final state lies 0.20 eV higher in this supercell, so the relaxation energy is unsure by at least that difference.", "change_in_a_larger_supercell_eV": 0.06}]}, "(0/−1)": {"r²SCAN's_level_as_percent_of_HSE06's_gap": 62, "G₀W₀'s_level_above_its_valence_band_eV": 1.54, "as_percent_of_its_gap": 58, "steps": [{"from_charge": -1, "to_charge": 0, "G₀W₀'s_level_with_the_atoms_held_eV": 1.31, "r²SCAN's_relaxation_energy_eV": 0.22, "change_in_a_larger_supercell_eV": 0.01}]}}}}, "HSE06": {"method": {"name": "HSE06 supercell at one k-point, with the atoms relaxed from where r²SCAN left them after a search in PBEsol, and from the structures that were supplied afterwards, and corrected for its size, with r²SCAN's changes of energy in a larger supercell of 128 atoms", "program": "Our DFT code, after the semilocal runs in VASP 6.6.1, with our own scripts for the search, the relaxations and the size correction", "known_error": "As it's run here, against 9 measured levels of interstitials (all in Si or Ge), this method was 0.13 eV off on average, or 12% of the gap (28% at worst), where guessing mid-gap is 26% off. Any that it didn't find in the gap (2) count as at its edge. That missed our pass mark, since it lacked over a fifth of the levels. It gave no value for 1 more. The tests of the method as it's run here weren't blind: the calculation, and our rules for which values count, were refined after results on those cases had been seen, though nothing was fitted to them."}, "values": {"host_band_gap_eV": 2.28, "stable_charges": [3, 1, -1], "further_charges_may_be_stable": true, "transition_levels": [{"charges": "+3/+1", "above_valence_band_eV": 0.25, "below_conduction_band_eV": 2.03}, {"charges": "+1/-1", "above_valence_band_eV": 1.34, "below_conduction_band_eV": 0.94}]}}, "DD-RSH-CAM": {"method": {"name": "DD-RSH-CAM supercell at one k-point, with the atoms relaxed from where r²SCAN left them after a search in PBEsol, and from the structures that were supplied afterwards, and corrected for its size, with r²SCAN's changes of energy in a larger supercell of 128 atoms", "program": "Our DFT code, after the semilocal runs in VASP 6.6.1, with our own scripts for the search, the relaxations and the size correction", "known_error": "As it's run here, against 9 measured levels of interstitials (all in Si or Ge), this method was 0.23 eV off on average, or 20% of the gap (54% at worst), and mostly too high, where guessing mid-gap is 26% off. Any that it didn't find in the gap (2) count as at its edge. That missed our pass mark, since it lacked over a fifth of the levels. It gave no value for 1 more. The tests of the method as it's run here weren't blind: the calculation, and our rules for which values count, were refined after results on those cases had been seen, though nothing was fitted to them."}, "values": {"host_band_gap_eV": 2.49, "stable_charges": [3, 1, -1], "further_charges_may_be_stable": true, "transition_levels": [{"charges": "+3/+1", "above_valence_band_eV": 0.37, "below_conduction_band_eV": 2.12}, {"charges": "+1/-1", "above_valence_band_eV": 1.46, "below_conduction_band_eV": 1.03}]}}}, "agreement": "The functionals r²SCAN, HSE06 and DD-RSH-CAM agree that this defect can turn positive (a donor level) or negative (an acceptor level), but not on its charges: in r²SCAN it is stable at a charge of +3, +1, 0 and −1; in HSE06 and DD-RSH-CAM at +3, +1 and −1. A level counts here however deep it is, and needn't dope the crystal. Further charges may be stable in HSE06 and DD-RSH-CAM. Of the levels that can be compared, (+3/+1) differs most: r²SCAN, HSE06 and DD-RSH-CAM put it 14%, 11% and 15% of the way up their gaps, and differ by 4% of the gap. These results aren't independent: they share the structures that were supplied, the hybrids otherwise start from r²SCAN's structures and spins, or from each other's, and try no other charge, and r²SCAN takes HSE06's band edges.", "formation_energy_from_the_elements_in_mid_gap": {"about": "The guest comes from its element at 0 K, and any atom that it replaces returns to its own, so no compound limits their chemical potentials. The Fermi level is in the middle of HSE06's gap, and each method has its own lowest charge there. The elements have r²SCAN's structures and magnetic orders in each method, but for weak moments and moves worth under 0.05 eV, and any change that r²SCAN found in a larger supercell is added in each. Unless it's noted otherwise, the r²SCAN and rev-vdW-DF2 values are VASP's, shifted by our DFT code's difference from it on single points in r²SCAN. The HSE06 value comes from the same code and supercells as its levels, with no dispersion forces. The rev-vdW-DF2 value comes from single points in VASP on r²SCAN's structures and spins, at each charge within 0.5 eV of the lowest in r²SCAN. HSE06's and rev-vdW-DF2's formation energies haven't been checked against measurements.", "r²SCAN": {"program": "VASP, shifted towards our DFT code", "charge": 1, "energy_eV": 3.7}, "HSE06": {"program": "our DFT code", "charge": 1, "energy_eV": 3.62, "by_charge_with_fermi_level_at_valence_band_top_eV": {"+3": 1.98, "+1": 2.48, "−1": 5.16}}, "rev-vdW-DF2": {"program": "VASP, shifted towards our DFT code", "charge": 1, "energy_eV": 3.48}, "agreement": {"on_the_sign": "they agree", "spread_eV": 0.22, "spread_as_percent_of_the_mean_size": 6}}, "explaining_quantities": {"about": "These are for the first supercell, and the charges that came out stable, except those whose energy is only an estimate. Each functional relaxes from the last one's structure, and stops once it's predicted to gain under 8 meV more (16 in r²SCAN, after its first step), so distances may be a few hundredths of an Å off its own minimum, or still the last one's. One k-point can split bonds that should be equal, by as much as 6% for a soft centre in a narrow gap, and so a splitting of that size doesn't show a real distortion. A guest's move off its site may be false too. Orbitals are Kohn–Sham ones at the supercell's one k-point, which misses the band edges, and count from that functional's own valence-band top with no correction for the cell's charge, so they aren't transition levels. The nearest atoms needn't all be bonded.", "host_band_edges_on_r²SCAN's_structure_with_the_mean_potentials_aligned": {"r²SCAN": {"valence_band_top_eV": 0.0, "conduction_band_bottom_eV": 1.93}, "HSE06": {"valence_band_top_eV": -0.3, "conduction_band_bottom_eV": 1.98}}, "host_static_permittivity_in_r²SCAN_principal_values": [9.5, 9.5, 9.5], "r²SCAN": {"moments_and_shares": "within VASP's atomic spheres", "by_charge": {"+3": {"nearest_atoms_Å": {"P": [2.35, 2.36, 2.51, 2.85]}, "largest_move_of_a_host_atom_Å": 2.72, "the_cell's_moment_μB": 0, "highest_filled_orbital": {"eV": 0.42, "percent_on_the_guest": 28}, "lowest_empty_orbital": {"eV": 1.79, "percent_on_the_guest": 18}}, "+1": {"nearest_atoms_Å": {"P": [2.43], "Al": [2.45, 2.49, 2.53, 2.7]}, "largest_move_of_a_host_atom_Å": 2.46, "the_cell's_moment_μB": 0, "highest_filled_orbital": {"eV": 0.26, "percent_on_the_guest": 6}, "lowest_empty_orbital": {"eV": 1.91, "percent_on_the_guest": 19}}, "0": {"nearest_atoms_Å": {"Al": [2.42, 2.43, 2.43, 2.45]}, "largest_move_of_a_host_atom_Å": 4.05, "the_cell's_moment_μB": 1, "moment_on_the_guest_μB": 0.0, "highest_filled_orbital": {"eV": 0.56, "percent_on_the_guest": 0}, "lowest_empty_orbital": {"eV": 1.11, "percent_on_the_guest": 0}}, "-1": {"nearest_atoms_Å": {"Al": [2.42, 2.42, 2.44, 2.45]}, "largest_move_of_a_host_atom_Å": 4.06, "the_cell's_moment_μB": 0, "highest_filled_orbital": {"eV": 0.85, "percent_on_the_guest": 0}, "lowest_empty_orbital": {"eV": 2.47, "percent_on_the_guest": 3}}}}, "HSE06": {"moments_and_shares": "Hirshfeld's and Voronoi's, in our DFT code", "by_charge": {"+3": {"nearest_atoms_Å": {"P": [2.34, 2.35, 2.5, 2.84]}, "largest_move_of_a_host_atom_Å": 2.71, "the_cell's_moment_μB": 0, "highest_filled_orbital": {"eV": 0.45, "percent_on_the_guest": 18}, "lowest_empty_orbital": {"eV": 2.2, "percent_on_the_guest": 7}}, "+1": {"nearest_atoms_Å": {"P": [2.41], "Al": [2.45, 2.49, 2.54, 2.71]}, "largest_move_of_a_host_atom_Å": 2.46, "the_cell's_moment_μB": 0, "highest_filled_orbital": {"eV": 0.23, "percent_on_the_guest": 6}, "lowest_empty_orbital": {"eV": 2.43, "percent_on_the_guest": 12}}, "-1": {"nearest_atoms_Å": {"Al": [2.42, 2.42, 2.44, 2.45]}, "largest_move_of_a_host_atom_Å": 4.06, "the_cell's_moment_μB": 0, "highest_filled_orbital": {"eV": 0.84, "percent_on_the_guest": 0}, "lowest_empty_orbital": {"eV": 2.85, "percent_on_the_guest": 1}}}}, "DD-RSH-CAM": {"moments_and_shares": "Hirshfeld's and Voronoi's, in our DFT code", "by_charge": {"+3": {"nearest_atoms_Å": {"P": [2.34, 2.35, 2.49, 2.84]}, "largest_move_of_a_host_atom_Å": 2.71, "the_cell's_moment_μB": 0, "highest_filled_orbital": {"eV": 0.47, "percent_on_the_guest": 18}, "lowest_empty_orbital": {"eV": 2.41, "percent_on_the_guest": 6}}, "+1": {"nearest_atoms_Å": {"P": [2.42], "Al": [2.45, 2.49, 2.54, 2.71]}, "largest_move_of_a_host_atom_Å": 2.46, "the_cell's_moment_μB": 0, "highest_filled_orbital": {"eV": 0.24, "percent_on_the_guest": 6}, "lowest_empty_orbital": {"eV": 2.65, "percent_on_the_guest": 12}}, "-1": {"nearest_atoms_Å": {"Al": [2.43, 2.43, 2.45, 2.45]}, "largest_move_of_a_host_atom_Å": 4.06, "the_cell's_moment_μB": 0, "highest_filled_orbital": {"eV": 0.84, "percent_on_the_guest": 0}, "lowest_empty_orbital": {"eV": 3.06, "percent_on_the_guest": 1}}}}}, "structure": {"host": {"relaxed_in": "r²SCAN", "relaxed_by": "our DFT code", "cell": {"a": 5.478}, "sites": [["Al", "4a", 0, 0, 0], ["P", "4c", 0.25, 0.25, 0.25]], "starting_structure": "a measured one from the Crystallography Open Database"}, "defect_in_r²SCAN": {"supercell_vectors_Å": [[-8.218, 0.0, 8.218], [0.0, 8.218, 8.218], [-8.218, 8.218, 0.0]], "the_16_nearest_atoms_from_the_guest_by_charge_Å": {"+3": [["P", 1.33, -1.22, -1.52], ["P", 1.22, 1.53, 1.33], ["P", -1.57, 1.44, -1.32], ["P", -1.94, -1.37, 1.58], ["Al", -2.94, 0.08, 0.09], ["Al", 2.58, -2.59, -0.01], ["Al", 2.55, 0.09, 2.72], ["Al", -0.2, -2.6, -2.76], ["Al", 2.59, 0.23, -2.78], ["Al", 2.54, 2.86, -0.07], ["Al", -0.23, -2.64, 2.77], ["Al", -0.24, 2.84, 2.72], ["Al", -0.16, 2.91, -2.79], ["Al", -2.97, 0.08, -2.86], ["Al", -3.07, -2.81, 0.05], ["Al", -2.95, 2.99, 0.03]], "+1": [["P", 0.81, -2.27, 0.25], ["Al", 1.41, 1.44, -1.4], ["Al", -1.41, -1.47, -1.42], ["Al", -1.49, 1.37, 1.52], ["Al", 1.05, -1.2, 2.17], ["P", -0.09, 2.71, -2.67], ["P", 2.65, 0.05, -2.81], ["P", -2.76, -0.02, -2.72], ["P", 2.7, 2.79, 0.03], ["P", -0.05, 2.73, 2.75], ["P", -2.78, -2.72, 0.03], ["P", -2.8, 2.7, 0.04], ["P", -0.06, -2.77, -2.86], ["P", 2.77, 0.09, 2.86], ["P", 2.8, -2.84, -0.35], ["P", -2.86, -0.01, 2.82]], "0": [["Al", -1.37, 1.4, 1.42], ["Al", 1.42, 1.4, -1.37], ["Al", -1.38, -1.45, -1.38], ["Al", 1.43, -1.38, 1.43], ["P", -2.73, 0.01, 2.76], ["P", 2.76, 0.01, -2.73], ["P", 0.02, -2.72, 2.76], ["P", 2.77, -2.73, 0.02], ["P", -2.73, -2.77, 0.04], ["P", 0.04, -2.77, -2.73], ["P", -2.69, 2.82, 0.06], ["P", 0.03, 2.74, 2.78], ["P", 0.07, 2.83, -2.69], ["P", 2.78, 2.74, 0.03], ["P", 2.8, -0.01, 2.8], ["P", -3.48, -0.28, -2.0]], "-1": [["Al", -1.37, 1.41, 1.41], ["Al", 1.41, 1.41, -1.37], ["Al", -1.43, -1.38, -1.43], ["Al", 1.43, -1.37, 1.43], ["P", -2.71, 0.01, 2.76], ["P", -2.68, -2.78, 0.03], ["P", 2.76, 0.01, -2.71], ["P", 0.04, -2.78, -2.69], ["P", 0.03, -2.72, 2.77], ["P", 2.77, -2.73, 0.04], ["P", -2.69, 2.83, 0.06], ["P", 0.06, 2.84, -2.69], ["P", 0.04, 2.75, 2.78], ["P", 2.78, 2.75, 0.04], ["P", 2.8, 0.01, 2.8], ["P", -3.49, -0.28, -1.95]]}}}, "notes": {"on all the methods": ["Charges from +5 to −3 were calculated, in a supercell of 54 atoms whose images lie 11.6 Å apart. There, at one mean-value k-point, away from Γ, VASP relaxed 131 defect structures with PBEsol, and then, with r²SCAN, the best at each charge that the defect held. A relaxation stops, often at its first step in the second functional, once it is predicted to gain under 4 meV more in the first or 8 meV in the second (16 after its first step), and that gain is counted. One that runs out of steps may have up to 50 meV left. The size correction (after Kumagai and Oba) uses a static permittivity of 9.5. Of the structures in PBEsol, 72 began from random places, at charges of +4, +3, +2, +1, 0 and −1, and ten of these came to no usable end. Where PBEsol left other forms near the best there, the lowest few were relaxed in r²SCAN too. Last, 14 in PBEsol began from the best structure of a nearby charge. That stage found no clearly lower state that is counted. Since the first supercell's size can decide between close structures, one more of them, at a charge of +2, was relaxed in r²SCAN in a larger one too. No clearly lower state came of that. After all that, four more structures were supplied, since other runs of ours suggested a lower state or a further stable charge. At +2, +1, 0 and −1 there were four that we had reached by relaxations, at this charge or others, from a starting structure with the guest in a host atom's place and that atom beside it. Each was relaxed in r²SCAN in the first supercell and, if it was sound there, in the larger one, which decides. That lowered r²SCAN's own state by 0.11 eV at +2, 0.26 eV at +1, 0.27 eV at 0 and 0.34 eV at −1. Each form that we had reached so was also tried in PBEsol at any nearby charge where it seemed promising, and only the best were supplied.", "But for what was supplied, only its likeliest places and some random ones were calculated, so a lower one may have been missed.", "A guest that takes a host atom's site, and leaves that atom between the others, can count as this defect too, but the search often misses such forms. The values aren't compared with those of the two as separate defects, which may cost less.", "At a charge of +3 it has in effect taken one Al's site in the first supercell, so the atom without a site is the host's.", "Only the nearest neighbours are listed, so longer bonds may be left out.", "Every value leaves out spin–orbit coupling, which in r²SCAN narrows the host's gap by 0.02 eV (1%).", "The host was relaxed with its symmetry kept. On a coarser k-mesh that both codes took, VASP's gap with the supercell's PAW files differs from our DFT code's in HSE06 by +0.004 eV (+0.2%), and in DD-RSH-CAM by +0.014 eV (+0.6%).", "DD-RSH-CAM's share of exact exchange comes from the electronic permittivity in r²SCAN, and wasn't made self-consistent. Fitted to the screening in the random-phase approximation on r²SCAN's bands, its inverse range is 1.23 Å⁻¹.", "The search can still miss a lower structure. In 91 settled defects of a random sample, twelve further random starting structures at each charge that they held lowered the least energy at some Fermi level by over 0.1 eV in 11, in r²SCAN's first supercell. The median of those falls was 0.4 eV (17% of the gap), and the largest 1.9 eV. Counting unstable charges too, 27 of 424 states fell by over 0.1 eV. This record's values include no such further random structures.", "To scale any error here, 0.1 eV is 4.4% of this crystal's gap in HSE06. The tests and other runs of ours that the methods' notes cite mostly used earlier builds of the programs."], "on r²SCAN": ["Aligned by the mean electrostatic potential, HSE06's valence-band top lies 0.30 eV below r²SCAN's, and its conduction-band bottom 0.05 eV above r²SCAN's, whose gap is 1.93 eV with the supercell's settings. Unless it is said below, a deep level stays put while those edges move, so its depth changes by that edge's shift.", "With r²SCAN, VASP also relaxed the states that are stable or nearly so in a larger supercell, of 128 atoms whose images lie 15.5 Å apart, and corrected them likewise. That changed their energies by +0.10 eV at +4, +0.18 eV at +3, +0.02 eV at +2, +0.01 eV at +1, +0.06 eV at 0 and +0.07 eV at −1. The results include those changes, while the structures and the relaxation that follows a capture are the first cell's. Any other charge takes the change of the nearest one that was repeated. Counting from the valence-band top, the first cell alone gave (+3/+1) at 0.40 eV; (+1/0) at 1.24 eV; (0/−1) at 1.40 eV.", "The level (+3/+1) takes more than one electron at once (negative U), and there the charge +2 lies 0.12 eV higher.", "At a charge of −1, it has 4 Al at 2.43 Å, and one P atom has moved 4.1 Å away from it, and two P have formed a bond of 2.20 Å. At a charge of 0, with one unpaired electron and 66% of the atoms' spin on two P, it has 4 Al at 2.43 Å, and one P atom has moved 4.0 Å away from it, and two P have formed a bond of 2.12 Å. At a charge of +1, it has 1 P at 2.43 Å and 4 Al at 2.45 to 2.70 Å, and one P atom has moved 2.5 Å away from it, and two P have formed a bond of 2.16 Å. At a charge of +3, it has 4 P at 2.35 to 2.85 Å, and one Al atom has moved 2.7 Å away from it.", "At a charge of 0 the defect can capture a hole from the valence-band top, which frees 1.29 eV. Its luminescence isn't settled, since too much of its relaxation depends on how the final state lies in the supercell. The atoms then rearrange, by 12.8 amu^½ Å in mass-weighted distance. An atom moves by 1.5 Å or more, even to the nearest copy of the final structure. Any error in HSE06's gap passes into these energies. So this capture's relaxation may include a step from one well to another, which one pair of parabolas doesn't describe, and no phonon energy, Huang–Rhys factor, barrier or width is given. The two charges' structures weren't found in matching places and orientations, and copies that are alike in the crystal can differ in energy in this supercell at its one k-point. So the final state was relaxed again from its copy nearest the initial structure, and ended 0.21 eV higher.", "With the Fermi level at the valence-band top, the formation energy is 12.85 eV at a charge of −3. By these runs that charge is never stable, and in a larger cell the defect may not keep it.", "The size correction reaches 5.1 eV in the first supercell, so the energy at a charge of +5, +4 and +3 is less sure. The charge 0 is stable by only 0.06 eV, which is within this method's error, so it may not be stable at all.", "The chemical potentials rest on energies at 0 K in r²SCAN, by our DFT code, of the elements, the host and any competing phases, each relaxed within its symmetry and searched for lower magnetic states in small cells. Those phases were picked from lists of known and predicted crystals by earlier calculations and learned potentials' estimates, so one may have been missed. Unmeasured cells that seem to be only the host with a little of the guest weren't counted.", "At a charge of +1, 0 and −1 it has in effect taken one P's site in the first supercell, so the atom without a site is the host's."], "on HSE06": ["Our DFT code then relaxed the perfect cell and twelve of the defect's structures in HSE06, on the same lattice. The perfect cell's atoms hardly moved. The valence-band top is the perfect cell's highest level, moved by HSE06's step from its k-point to the true top, and the gap of 2.3 eV is HSE06's by our DFT code.", "At each structure's end our DFT code searched for a lower electronic state, with the net spin free. The atoms were held in that search, so it can miss a state that is lower only once they have moved. For the states that count it found none more than 0.03 eV lower.", "Last, this hybrid relaxed the defect straight from each supplied structure. At +2, +1, 0 and −1 that gave the state that counts, whose gain on relaxing is from there.", "With r²SCAN, VASP also relaxed the states that are stable or nearly so in a larger supercell, of 128 atoms whose images lie 15.5 Å apart, and corrected them likewise. That changed their energies by +0.10 eV at +4, +0.18 eV at +3, +0.02 eV at +2, +0.01 eV at +1, +0.06 eV at 0 and +0.07 eV at −1. HSE06 wasn't run in that cell, and its energies at those charges are given the same changes. Any other charge takes the change of the nearest one that was repeated.", "As the Fermi level rises through the gap, the defect's charge goes from +3 to +1, then −1. (+3/+1) lies 0.25 eV above the valence-band top and 2.03 eV below the conduction-band bottom. It takes more than one electron at once (negative U), and there the charge +2 lies 0.18 eV higher. (+1/−1) lies 1.34 eV above the valence-band top and 0.94 eV below the conduction-band bottom. It takes more than one electron at once, but there the charge 0 lies 0.01 eV higher, so near that a negative U isn't shown.", "Counting from the valence-band top, the study from r²SCAN's energies, in the same gap, has (+3/+1) at 0.31 eV; (+1/0) at 1.29 eV; (0/−1) at 1.41 eV.", "At a charge of −1, it has 4 Al at 2.43 Å, and one P atom has moved 4.1 Å away from it, and two P have formed a bond of 2.21 Å. At a charge of +1, it has 1 P at 2.41 Å and 4 Al at 2.45 to 2.71 Å, and one P atom has moved 2.5 Å away from it, and two P have formed a bond of 2.16 Å. At a charge of +3, it has 4 P at 2.34 to 2.84 Å, and one Al atom has moved 2.7 Å away from it.", "At a charge of +5 it can rearrange, but the best such structure that was found misses being stable by 0.71 eV where it comes nearest: it has 4 P at 2.33 to 2.40 Å, and one Al atom has moved 2.9 Å away from it.", "In HSE06 some of the charge is in a band at a charge of −3, so that state is left out.", "The defect's own relaxation in HSE06 gained 0.01 eV at +5, 0.01 eV at +4, 0.01 eV at +3, 0.01 eV at +2, 0.01 eV at +1, 0.01 eV at 0 and 0.01 eV at −1.", "The following capture's numbers are only for information, and aren't settled, since one of its two states isn't counted as stable. At a charge of −1 the defect can capture a hole from the valence-band top, which frees 1.33 eV. The atoms then move, by 1.2 amu^½ Å in mass-weighted distance, and give 0.24 eV to phonons, so the emission peaks at 1.09 eV. Of that relaxation, 0.05 eV is the correction for the cell's size, mostly for the ions' polarisation beyond it. The motion and its forces are only those within the cell. By the forces that set off that motion, the phonons' mean energy is 44 meV, and so the Huang–Rhys factor is 5.4. That makes the band 0.24 eV wide at half its height in the cold, and 0.29 eV at 300 K. The two states' parabolas cross 1.3 eV up, which is the classical barrier to capture without light. Any error in HSE06's gap passes into these energies. This capture is at the level (0/−1), 1.33 eV above the valence-band top and 0.95 eV below the conduction-band bottom. That isn't among the levels above, since the state at a charge of 0 misses being stable by 0.01 eV where it comes nearest. In that state, with one unpaired electron and 55% of the atoms' spin on two P, it has 4 Al at 2.43 Å, and one P atom has moved 4.1 Å away from it, and two P have formed a bond of 2.12 Å.", "That near the valence-band top, and at so high a charge, (+3/+1) may not lie in the gap at all, given the error of the correction for the cell's size.", "At a charge of +1 and −1 it has in effect taken one P's site in the first supercell, so the atom without a site is the host's."], "on DD-RSH-CAM": ["Our DFT code then relaxed the perfect cell and twelve of the defect's structures in DD-RSH-CAM, on the same lattice. The perfect cell's atoms hardly moved. The valence-band top is the perfect cell's highest level, moved by DD-RSH-CAM's step from its k-point to the true top, and the gap of 2.5 eV is DD-RSH-CAM's by our DFT code. DD-RSH-CAM's share of exact exchange falls from 100% at short range to 14% at long range, which is the inverse of the crystal's electronic permittivity, and is half way between at 0.4 Å.", "At each structure's end our DFT code searched for a lower electronic state, with the net spin free. The atoms were held in that search, so it can miss a state that is lower only once they have moved. For the states that count it found none more than 0.03 eV lower.", "Last, this hybrid relaxed the defect straight from each supplied structure. At +2, +1, 0 and −1 that gave the state that counts, whose gain on relaxing is from there.", "With r²SCAN, VASP also relaxed the states that are stable or nearly so in a larger supercell, of 128 atoms whose images lie 15.5 Å apart, and corrected them likewise. That changed their energies by +0.10 eV at +4, +0.18 eV at +3, +0.02 eV at +2, +0.01 eV at +1, +0.06 eV at 0 and +0.07 eV at −1. DD-RSH-CAM wasn't run in that cell, and its energies at those charges are given the same changes. Any other charge takes the change of the nearest one that was repeated.", "As the Fermi level rises through the gap, the defect's charge goes from +3 to +1, then −1. (+3/+1) lies 0.37 eV above the valence-band top and 2.12 eV below the conduction-band bottom. It takes more than one electron at once (negative U), and there the charge +2 lies 0.16 eV higher. (+1/−1) lies 1.46 eV above the valence-band top and 1.03 eV below the conduction-band bottom. It takes more than one electron at once, but there the charge 0 lies 0.01 eV higher, so near that a negative U isn't shown.", "Counting from the valence-band top, the study from r²SCAN's energies, in HSE06's gap of 2.3 eV, has (+3/+1) at 0.31 eV; (+1/0) at 1.29 eV; (0/−1) at 1.41 eV. That puts (+3/+1) 1.97 eV, (+1/0) 0.99 eV and (0/−1) 0.87 eV below HSE06's conduction-band bottom.", "At a charge of −1, it has 4 Al at 2.43 to 2.45 Å, and one P atom has moved 4.1 Å away from it, and two P have formed a bond of 2.21 Å. At a charge of +1, it has 1 P at 2.42 Å and 4 Al at 2.45 to 2.71 Å, and one P atom has moved 2.5 Å away from it, and two P have formed a bond of 2.16 Å. At a charge of +3, it has 4 P at 2.34 to 2.84 Å, and one Al atom has moved 2.7 Å away from it.", "At a charge of +5 it can rearrange, but the best such structure that was found misses being stable by 0.43 eV where it comes nearest: it has 4 P at 2.33 to 2.40 Å, and one Al atom has moved 2.9 Å away from it.", "In DD-RSH-CAM some of the charge is in a band at a charge of −3, so that state is left out.", "The defect's own relaxation in DD-RSH-CAM gained 0.01 eV at +5, 0.01 eV at +4, 0.01 eV at +3, 0.01 eV at +2, 0.01 eV at +1, 0.01 eV at 0 and 0.01 eV at −1.", "The following capture's numbers are only for information, and aren't settled, since one of its two states isn't counted as stable. At a charge of −1 the defect can capture a hole from the valence-band top, which frees 1.45 eV. The atoms then move, by 1.2 amu^½ Å in mass-weighted distance, and give 0.23 eV to phonons, so the emission peaks at 1.22 eV. Of that relaxation, 0.05 eV is the correction for the cell's size, mostly for the ions' polarisation beyond it. The motion and its forces are only those within the cell. By the forces that set off that motion, the phonons' mean energy is 44 meV, and so the Huang–Rhys factor is 5.3. That makes the band 0.24 eV wide at half its height in the cold, and 0.29 eV at 300 K. The two states' parabolas cross 1.6 eV up, which is the classical barrier to capture without light. Any error in DD-RSH-CAM's gap passes into these energies. This capture is at the level (0/−1), 1.45 eV above the valence-band top and 1.04 eV below the conduction-band bottom. That isn't among the levels above, since the state at a charge of 0 misses being stable by 0.01 eV where it comes nearest. In that state, with one unpaired electron and 55% of the atoms' spin on two P, it has 4 Al at 2.44 Å, and one P atom has moved 4.1 Å away from it, and two P have formed a bond of 2.12 Å.", "At a charge of +1 and −1 it has in effect taken one P's site in the first supercell, so the atom without a site is the host's."]}, "run_times": ["HSE06 single point, with a search for lower states, in our DFT code (54 atoms): 66 s on 8 vCPUs (AMD EPYC).", "HSE06 relaxation, with a search for lower states, in our DFT code, 9 runs (54 to 55 atoms): 26 to 356 s each on 8 vCPUs (AMD EPYC, Intel Xeon).", "HSE06 band edges of the host in our DFT code (2 atoms): 4 s on 16 vCPUs (AMD EPYC).", "DD-RSH-CAM single point, with a search for lower states, in our DFT code (54 atoms): 87 s on 8 vCPUs (AMD EPYC).", "DD-RSH-CAM relaxation, with a search for lower states, in our DFT code, 9 runs (54 to 55 atoms): 34 to 574 s each on 8 vCPUs (AMD EPYC, Intel Xeon).", "DD-RSH-CAM band edges of the host in our DFT code (2 atoms): 5 s on 16 vCPUs (AMD EPYC).", "HSE06 relaxation, with a search for lower states, in our DFT code, 5 runs (55 atoms): 12 to 24 s each on one H100.", "HSE06 single point, with a search for lower states, in our DFT code (55 atoms): 12 s on one H100.", "DD-RSH-CAM relaxation, with a search for lower states, in our DFT code, 5 runs (55 atoms): 16 to 29 s each on one H100.", "DD-RSH-CAM single point, with a search for lower states, in our DFT code (55 atoms): 15 s on one H100.", "HSE06 single point of a reference in our DFT code (2 atoms): 28 s on 8 vCPUs (AMD EPYC).", "r²SCAN single point, with a search for lower states, in our DFT code, 5 runs (54 to 55 atoms): 38 to 98 s each on 8 vCPUs (AMD EPYC 9755, Intel Xeon).", "r²SCAN single point of a reference in our DFT code (2 atoms): 5 s on 8 vCPUs (AMD EPYC).", "G₀W₀ of the host in our DFT code (2 atoms): 8 s on 16 vCPUs (Intel Xeon).", "G₀W₀ of a doped supercell in our DFT code, 3 runs (55 atoms): 60 to 108 s each on 16 vCPUs (AMD EPYC 9755, Intel Xeon)."]}